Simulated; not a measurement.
{"formula": "LaAl3", "space_group": "P6_3/mmc", "property": "shifts of the vibrations at Γ with pressure", "method": {"name": "harmonic modes at Γ, from force constants by perturbation theory in r²SCAN, in cells with 2% less and more volume, with the shape and atoms relaxed", "program": "The DFT code, with our own scripts for the modes and their slopes", "known_error": "In our only test on a metal, Sb, the slope was nearly twice the measured one, while in 14 insulators without moments, half of 62 measured slopes, all under 10 cm⁻¹ per GPa, were met within 0.4."}, "notes": ["A Grüneisen parameter is −d ln ν/d ln V, and a slope is that times the frequency over the bulk modulus, both at zero pressure and 0 K.", "In our tests, two codes' Grüneisen parameters differed by up to 0.15 for lines above 170 cm⁻¹, and mostly by up to 0.4 for those from 90 to 150, and none under 90 was compared. For a line near 90 cm⁻¹ that pressure softens fast, they were −5.9 and −4.4.", "In our tests on 20 non-magnetic metals in r²SCAN, 1.5 times the k-points along each axis changed the highest line's Grüneisen parameter by 3% or less in 18, and by 10 and 14% in the other two.", "The k-points can move a metal's low modes far: in our tests a denser mesh raised one by half in one metal, and made a large imaginary one real in another."], "caution": "Some of these results are doubtful; see the notes after them.", "values": {"highest_mode_slope_cm-1_per_GPa": 6.0, "highest_mode_gruneisen_parameter": 1.17, "least_gruneisen_parameter_of_modes_from_50_cm-1": 0.59, "modes": [{"frequency_cm-1": 107, "symmetry": "E2g", "allowed_in": "Raman", "gruneisen_parameter": 1.5, "slope_cm-1_per_GPa": 2.5, "kinetic_energy_and_motion": "La 94%"}, {"frequency_cm-1": 122, "symmetry": "B1g", "allowed_in": "neither Raman nor infrared", "gruneisen_parameter": 1.6, "slope_cm-1_per_GPa": 3.0, "kinetic_energy_and_motion": "La 99%"}, {"frequency_cm-1": 166, "symmetry": "A2g", "allowed_in": "neither Raman nor infrared", "gruneisen_parameter": 1.6, "slope_cm-1_per_GPa": 4.2, "kinetic_energy_and_motion": "Al 100%"}, {"frequency_cm-1": 184, "symmetry": "A2u", "allowed_in": "infrared", "gruneisen_parameter": 1.75, "slope_cm-1_per_GPa": 5.0, "kinetic_energy_and_motion": "Al 63%, La 37%"}, {"frequency_cm-1": 187, "symmetry": "E1u", "allowed_in": "infrared", "gruneisen_parameter": 1.84, "slope_cm-1_per_GPa": 5.3, "kinetic_energy_and_motion": "Al 63%, La 37%"}, {"frequency_cm-1": 193, "symmetry": "E2g", "allowed_in": "Raman", "gruneisen_parameter": 1.21, "slope_cm-1_per_GPa": 3.6, "kinetic_energy_and_motion": "Al 96%"}, {"frequency_cm-1": 203, "symmetry": "E1g", "allowed_in": "Raman", "gruneisen_parameter": 1.3, "slope_cm-1_per_GPa": 4.1, "kinetic_energy_and_motion": "Al 100%"}, {"frequency_cm-1": 223, "symmetry": "B1u", "allowed_in": "neither Raman nor infrared", "gruneisen_parameter": 1.53, "slope_cm-1_per_GPa": 5.3, "kinetic_energy_and_motion": "Al 100%"}, {"frequency_cm-1": 260, "symmetry": "E2g", "allowed_in": "Raman", "gruneisen_parameter": 1.12, "slope_cm-1_per_GPa": 4.5, "kinetic_energy_and_motion": "Al 98%"}, {"frequency_cm-1": 267, "symmetry": "E1u", "allowed_in": "infrared", "gruneisen_parameter": 0.94, "slope_cm-1_per_GPa": 3.9, "kinetic_energy_and_motion": "Al 100%"}, {"frequency_cm-1": 268, "symmetry": "B2u", "allowed_in": "neither Raman nor infrared", "gruneisen_parameter": 0.59, "slope_cm-1_per_GPa": 2.5, "kinetic_energy_and_motion": "Al 100%"}, {"frequency_cm-1": 284, "symmetry": "E2u", "allowed_in": "neither Raman nor infrared", "gruneisen_parameter": 1.36, "slope_cm-1_per_GPa": 6.0, "kinetic_energy_and_motion": "Al 100%"}, {"frequency_cm-1": 303, "symmetry": "A1g", "allowed_in": "Raman", "gruneisen_parameter": 1.21, "slope_cm-1_per_GPa": 5.7, "kinetic_energy_and_motion": "Al 100%"}, {"frequency_cm-1": 331, "symmetry": "B1g", "allowed_in": "neither Raman nor infrared", "gruneisen_parameter": 1.17, "slope_cm-1_per_GPa": 6.0, "kinetic_energy_and_motion": "Al 99%"}], "bulk_modulus_GPa": 65, "percent_change_of_axes_for_1_percent_of_volume": {"a": 0.37, "c": 0.25}}, "measured": ["Measured: bulk modulus 63 GPa (high-pressure equation of state)."], "structure": {"cell": {"a": 6.732, "c": 4.57}, "sites": [["La", "2c", "1/3", "2/3", 0.25], ["Al", "6h", 0.8638, 0.7276, 0.25]], "relaxed_in": "r²SCAN", "starting_structure": "a calculated one from the Materials Project"}, "ground_state": {"method": "r²SCAN", "program": "dft", "energy_above_hull_meV_per_atom": 0, "magnetic_order": "none"}, "notes_on_the_results": {"notes": ["If it's really a metal, free electrons largely hide the infrared lines.", "A separate calculation of its harmonic spectrum, by frozen waves, found no imaginary mode at its own wavevectors.", "The remaining notes are on the crystal's structure and ground state.", "Learned potentials relaxed some other structures of this formula and put them higher, and DFT didn't calculate them, so one may still be lower."]}, "run_times": {"this_property": ["r²SCAN relaxation in a fixed cell, 7 runs (8 atoms, 704 k-points): from 5 s (1 step) to 11 s (3 steps) on 16 vCPUs (AMD EPYC), summing to 51 s.", "r²SCAN DFPT Γ-point phonons with their ground state, 3 runs (8 atoms, 704 k-points): 2.0 to 2.5 min each on 16 vCPUs (AMD EPYC), summing to 6.6 min.", "Together these used 2.0 vCPU-hours."]}}